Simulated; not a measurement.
{"formula": "CsTl2CrCl6", "space_group": "P2_1/c", "property": "electric field gradients and quadrupole couplings", "method": {"name": "r²SCAN+U+rVV10 (U = 1 eV on Cr)", "program": "dft", "known_error": "In our tests on 74 crystals, none a known magnet or with a U, 83 quadrupole couplings lay typically 10% from the measured ones, but small ones can be far off, and in four salts with nearly degenerate d orbitals Fe's Mössbauer splittings were mostly 1.6 to 3 times too large."}, "notes": ["The gradients are for atoms at rest. Vzz is the tensor's principal value of largest size. A coupling is the size of eQVzz/h, for the isotope's tabulated quadrupole moment Q (Stone, IAEA, INDC(NDS)-0833, 2021). A site's number counts its element's sites in the structure's order.", "Spin–orbit coupling is left out, which can move the gradients at and beside Tl. In our tests it moved some heavy elements' by next to nothing, and Bi's in Bi₂Se₃ by over half.", "We haven't compared a gradient at Tl with measurement, so the known error doesn't cover it.", "The gradients are those of the magnetic state, whose order, uneven filling of the orbitals or slight distortion can give a site a gradient or an asymmetry that the structure's symmetry forbids. Where it makes a site's atoms differ, the largest is given. An NQR line leaves out the hyperfine field of that order, which would split it.", "The remaining notes are on the crystal's structure and ground state.", "In our tests on five chlorides and bromides, the gap in r²SCAN with a U was up to 1.5 eV too narrow.", "r²SCAN+U+rVV10 can choose the wrong magnetic order, or give one to a crystal that really has none."], "caution": "Some of these results are doubtful; see the notes after them.", "values": {"sites": {"Cs": {"Vzz_1e21_V_per_m2": -8.14, "asymmetry": 0.93, "isotope": "133Cs", "quadrupole_coupling_size_MHz": 0.675, "highest_NQR_line_MHz": 0.131}, "Tl": {"Vzz_1e21_V_per_m2": -3.58, "asymmetry": 0.99}, "Cr": {"Vzz_1e21_V_per_m2": 0.69, "asymmetry": 0.43, "isotope": "53Cr", "quadrupole_coupling_size_MHz": 2.5, "highest_NQR_line_MHz": 1.29}, "Cl1": {"Vzz_1e21_V_per_m2": 9.82, "asymmetry": 0.21, "Vzz_axis": "towards a neighbouring Cr", "isotope": "35Cl", "quadrupole_coupling_size_MHz": 19.4, "highest_NQR_line_MHz": 9.78}, "Cl2": {"Vzz_1e21_V_per_m2": 11.6, "asymmetry": 0.25, "Vzz_axis": "towards a neighbouring Cr", "isotope": "35Cl", "quadrupole_coupling_size_MHz": 22.8, "highest_NQR_line_MHz": 11.5}, "Cl3": {"Vzz_1e21_V_per_m2": 9.83, "asymmetry": 0.51, "Vzz_axis": "towards a neighbouring Cr", "isotope": "35Cl", "quadrupole_coupling_size_MHz": 19.4, "highest_NQR_line_MHz": 10.1}}}, "structure": {"cell": {"a": 6.99, "b": 8.48, "c": 11.571, "beta": 121.15}, "sites": [["Cs", "2a", 0, 0, 0], ["Tl", "4e", 0.2142, 0.0566, 0.7451], ["Cr", "2d", 0.5, 0, 0.5], ["Cl", "4e", 0.1904, 0.1432, 0.4763], ["Cl", "4e", 0.2594, 0.713, 0.8782], ["Cl", "4e", 0.4456, 0.1139, 0.2992]], "relaxed_in": "r²SCAN+U+rVV10 (U = 1 eV on Cr)", "starting_structure": "a calculated one from the Alexandria database"}, "ground_state": {"method": "r²SCAN+U+rVV10", "program": "dft", "energy_above_hull_meV_per_atom": 49, "magnetic_order": "ferromagnetic", "kind_of_order_is_decided_in_this_method": false}, "notes_on_the_results": {"notes": ["By Löwdin's projections, Cl1's p orbital along the axis of Vzz holds 1.71 electrons, and the two across it 1.86 each on average; Cl2's p orbital along the axis of Vzz holds 1.70 electrons, and the two across it 1.88 each on average; Cl3's p orbital along the axis of Vzz holds 1.71 electrons, and the two across it 1.86 each on average. These counts move charge from anions to cations, so they compare only between sites with like neighbours, and to about 0.03 electron. In our tests an imbalance of under 0.2 electron followed the gradient poorly.", "Where the asymmetry is near 1, Vzz's sign and axis say little.", "The remaining notes are on the crystal's structure and ground state.", "The magnetic order is undecided, since the lowest states are too close to rank with confidence.", "The gap depends on the order: in r²SCAN+U+rVV10 and on the same k-points, another state, with opposed spins and no net moment, has a gap that is 0.18 eV wider."]}, "run_times": {"this_property": ["r²SCAN+U+rVV10 single point with electric field gradients (20 atoms, 72 k-points, spin-polarised): 78 s on 16 vCPUs (Intel Xeon).", "r²SCAN+U+rVV10 single point (20 atoms, 72 k-points, spin-polarised): 75 s on 16 vCPUs (Intel Xeon).", "Together these used 41 vCPU-minutes."]}}